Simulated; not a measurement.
{"formula": "Li6Po2Se", "space_group": "I4/mmm", "property": "refractive index and optical absorption", "method": {"name": "r²SCAN with spin–orbit coupling, by independent particles, with the shift that would give HSE06's gap without the coupling, and without excitons, local fields or phonons", "program": "dft", "known_error": "In our tests it missed 15 measured gaps of compounds of Tl, Pb or Bi by 0.4 eV on average, mostly too low, and eight refractive indices were 4% too high."}, "notes": ["Each transition is smeared by 0.1 eV, which limits how well an onset is placed.", "The remaining notes are on the crystal's structure and ground state.", "Nearly all the compounds of Po from which the hull is built are copies of like elements' compounds, so a missing competing phase is likelier than usual.", "Without spin–orbit coupling, the gap in r²SCAN of a compound of Pb, Bi or Po can be far wider than the real one, as it is in PbTe and Bi₂Te₃.", "With spin–orbit coupling a gap in r²SCAN is usually too narrow, so it needn't be nearer the real one than the gap without."], "structure": {"cell": {"a": 4.557, "c": 19.591}, "sites": [["Li", "4d", 0, 0.5, 0.25], ["Li", "8g", 0, 0.5, 0.0746], ["Po", "4e", 0, 0, 0.3378], ["Se", "2a", 0, 0, 0]], "relaxed_in": "r²SCAN", "starting_structure": "a guess, made by putting other elements into another crystal's structure, with its cell estimated from like compounds, by learned potentials and a fit to DFT's volumes"}, "values": {"refractive_index_at_long_wavelengths": 2.28, "electronic_permittivity": 5.18, "refractive_index_at_589_nm": 2.47, "refractive_index_at_589_nm_by_polarisation": {"across c": 2.46, "along c": 2.49}, "birefringence_at_long_wavelengths": 0.026, "birefringence_at_589_nm": 0.034, "abbe_number": null, "onset_of_direct_absorption_at_1_per_μm_eV": 2.37, "onset_above_band_gap_eV": 0.23, "onset_of_direct_absorption_at_10_per_μm_eV": 3.53, "direct_absorption_at_589_nm_per_μm": 0, "efficiency_of_an_ideal_solar_cell_0.5_μm_thick_by_direct_absorption_percent": 14.2}, "ground_state": {"method": "r²SCAN", "program": "dft", "energy_above_hull_meV_per_atom": 26, "magnetic_order": "none"}, "notes_on_the_results": {"notes": ["Every transition is moved up by 0.16 eV, which without the coupling would make the least direct gap 2.80 eV, as in HSE06. The coupling narrows r²SCAN's least direct gap by 0.67 eV, to 1.98 eV, which the shift makes 2.14 eV. It narrows r²SCAN's band gap by 0.67 eV, and the same change turns the 2.80 eV in HSE06 into 2.14 eV.", "The polarisations' onsets lie close together: their spread, from where one reaches 1 per μm to where all do, is 0.01 eV.", "Up to 9 eV, the mean ε₂, smoothed by 0.1 eV, has a peak of 11 at 5.6 eV.", "The mean index rises by 0.1561 from 656 to 486 nm, for an Abbe number of 9.4, which doesn't count, since the crystal absorbs at or near those wavelengths.", "Sunlight (AM1.5G) offers 11.7 mA/cm² above the band gap of 2.14 eV, of which a film 500 nm thick on a mirror, with no reflection at its front, absorbs 8.4. With only the radiative loss of a perfect absorber with that gap, a film's efficiency would be 14.2%.", "Without the coupling, by the same functional and shift, absorption would reach 1 per μm at 2.92 eV, which is 0.12 eV above its band gap of 2.80 eV; the spread between polarisations would be 0.16 eV; the index at 589 nm would be 2.39; the Abbe number would be 11.4; a film's efficiency would be 5.5%."]}, "run_times": {"this_property": ["r²SCAN single point (9 atoms, 75 k-points): 6 s on 4 vCPUs (Intel Xeon).", "HSE06 single point with band energies (9 atoms, 75 k-points, bands at 5 k-points): 35 s on 16 vCPUs (Intel Xeon).", "r²SCAN+SOC single point with band energies (9 atoms, 75 k-points, with a search for the band edges over many further k-points): 86 s on 16 vCPUs (Intel Xeon).", "r²SCAN+SOC single point with independent-particle optics (9 atoms, 64 k-points, 8,000-point k-mesh for the optics, 78 empty bands): 40 min on 16 vCPUs (Intel Xeon).", "r²SCAN single point with independent-particle optics (9 atoms, 64 k-points, 8,000-point k-mesh for the optics, 39 empty bands): 2.7 min on 16 vCPUs (Intel Xeon).", "r²SCAN single point with independent-particle optics (9 atoms, 72 k-points, 39 empty bands, k·p interpolation between the k-points): 72 s on 4 vCPUs (Intel Xeon).", "Together these used 12 vCPU-hours."]}}